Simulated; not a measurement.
{"formula": "ThVO4F", "space_group": "C2/m", "property": "orbital make-up of the electronic states", "method": {"name": "r²SCAN, with Löwdin's projections of the states", "program": "our DFT code", "known_error": "In our tests on 61 crystals, our DFT code and VASP agreed within 0.05 eV on a centre and 1 point on a share nine times in ten, but another choice of orbitals often changes a share by 10 to 60% of itself, and typically moves a centre by 0.1 eV, or by 0.3 for an early metal's d and 0.7 for a metal's p."}, "notes": ["Our DFT code projects the states on free atoms' orbitals, made orthogonal by Löwdin's method, and our own script averages over energy, so counts and shares are approximate.", "A shell's centre is the mean energy of the middle 80% of its filled states, over all its element's atoms, and its marks are the means around their 10% and 90% points. Its count includes its share of the bonds, so a formally empty shell has one too.", "What a shell has below the lowest energy that is counted, as in the 2s bands of N, O and F, is left out, so its count can be short.", "Energies are from the valence-band top, and states are counted down to −12 eV. A shell may have gaps between its marks, so its centre is a mean and needn't be a level. Weight in a distant band can pull a mark far out, and the centre too.", "The shares of the highest filled and the lowest empty state are means over any states that are degenerate with them. Those within 0.3 eV can differ, since a flatter band nearby can outweigh that state.", "In reality the 5f states of Th are much changed by spin–orbit coupling and by correlation, which are left out, so their figures are only a rough guide.", "The rest of the states lies in shells that aren't named, such as most elements' outer s, or in no orbital, as between the atoms. Most metals' empty p shells aren't projected on, so their neighbours' counts and shares take in part of that weight.", "The d shell of Th is wide enough to take in part of the neighbours' states, so its weight in the filled states can be too high.", "The f shell of Th is empty in the free atom, so its count is mixed in from other states, and its weight in the filled states depends much on the projection.", "r²SCAN puts the empty f levels of Th too low, so their share of the lowest empty states can be too high.", "These states are calculated without spin–orbit coupling, which would split Th 5f and Th 6d.", "The remaining notes are on the crystal's structure and ground state.", "In our tests on thirteen oxides of pentavalent V, the gap in r²SCAN was from 13% narrower than the measured one to 30% wider, and more often wider."], "structure": {"cell": {"a": 9.615, "b": 7.318, "c": 6.861, "beta": 107.17}, "sites": [["Th", "4i", 0.2176, 0, 0.1191], ["V", "4i", 0.3498, 0, 0.7196], ["O", "4i", 0.2587, 0, 0.4704], ["O", "4i", 0.4696, 0, 0.2428], ["O", "8j", 0.2003, 0.3197, 0.1498], ["F", "4i", 0.0155, 0, 0.8261]], "relaxed_in": "r²SCAN", "starting_structure": "a calculated one from the Alexandria database"}, "values": {"filled_shells": {"Th 6d": {"electrons_per_atom": 1.2, "centre_eV": -3.2, "lower_mark_eV": -4.1, "upper_mark_eV": -1.3}, "Th 5f": {"electrons_per_atom": 0.6, "centre_eV": -2.14, "lower_mark_eV": -3.4, "upper_mark_eV": -0.7}, "V 3d": {"electrons_per_atom": 2.9, "centre_eV": -2.98, "lower_mark_eV": -4.0, "upper_mark_eV": -1.9}, "O 2p": {"electrons_per_atom": 4.7, "centre_eV": -1.96, "lower_mark_eV": -3.7, "upper_mark_eV": -0.5}, "F 2p": {"electrons_per_atom": 5.5, "centre_eV": -2.88, "lower_mark_eV": -3.9, "upper_mark_eV": -1.8}}, "shares_within_0.3_eV_of_the_valence_band_top_percent": {"O 2p": 96, "Th 5f": 1, "F 2p": 1, "the rest": 1}, "shares_within_0.3_eV_of_the_conduction_band_bottom_percent": {"V 3d": 66, "O 2p": 18, "Th 5f": 7, "Th 6d": 6, "the rest": 3}, "shares_of_the_highest_filled_state_percent": {"O 2p": 96, "F 2p": 2, "the rest": 1}, "shares_of_the_lowest_empty_state_percent": {"V 3d": 67, "Th 6d": 16, "O 2p": 13, "Th 5f": 2, "F 2p": 1, "the rest": 1}}, "ground_state": {"method": "r²SCAN", "program": "our DFT code", "energy_above_hull_meV_per_atom": 0, "magnetic_order": "none"}, "run_times": {"this_property": ["Our DFT code, r²SCAN single point with density of states (14 atoms, 100 k-points, 900-point k-mesh for the density of states): 22 s on 16 vCPUs (AMD EPYC)."]}}